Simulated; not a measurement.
{"formula": "FeB", "space_group": "Pnma", "property": "relaxed structure and ground state", "method": {"name": "AM05", "program": "VASP 6.6.1", "in_general": "The crystal is relaxed with density functional theory in VASP, a plane-wave PAW code, using AM05, a GGA functional, with spin. DFT starts from a learned potential's guess (PET-MAD or PET-OMat) where that lies near the starting structure, and from the starting structure too where the guess goes far. A few collinear magnetic orders are tried wherever a moment survives, and the relaxation keeps the starting symmetry unless such an order lowers it. All this is at 0 K, for perfectly ordered crystals, without zero-point energy, spin–orbit coupling, a Hubbard U or long-range dispersion forces. VASP gives the energies, forces and stresses, and our own optimiser moves the atoms and the cell, with the stress corrected for the finite cutoff."}, "structure": {"cell": {"a": 5.287, "b": 2.938, "c": 3.952}, "sites": [["Fe", "4c", 0.178, 0.25, 0.122], ["B", "4c", 0.035, 0.25, 0.621]], "relaxed_in": "AM05", "starting_structure": "a measured one from the Crystallography Open Database", "before_relaxation": {"space_group": "Pnma", "cell": {"a": 5.502, "b": 2.948, "c": 4.06}, "sites": [["Fe", "4c", 0.1771, 0.25, 0.1199], ["B", "4c", 0.0363, 0.25, 0.6141]]}}, "values": {"volume_Å3_per_atom": 7.67, "density_g_per_cm3": 7.21, "formation_energy_eV_per_atom": -0.46, "band_gap_eV": 0.0, "magnetic_order": "ferromagnetic", "net_spin_moment_μB_per_formula_unit": 1.09, "largest_atomic_spin_moment_μB": 1.11}, "measured": ["Measured at 300 K: a = 5.502 Å, b = 2.948 Å and c = 4.060 Å (Bocarsly et al., Chemistry of Materials, 2019; COD 4003012). The relaxed volume is 6.8% smaller. In the measured cell, the relaxed fractional coordinates put every atom within 0.03 Å of its measured place."], "notes_on_the_results": {"notes": ["Relaxed FeB: space group Pnma, 8 atoms in the primitive cell, 7.67 Å³ per atom, 7.21 g/cm³", "Neighbours: Fe has 7 B (5 at 2.11 and 2 at 2.12 Å) and 10 Fe (6 at 2.58, 2 at 2.83 and 2 at 2.94 Å). B has 2 B at 1.79 Å (110° apart) and 7 Fe (5 at 2.11 and 2 at 2.12 Å).", "Formation energy: −0.460 eV per atom, from hcp Fe (space group P6_3/mmc, antiferromagnetic in AM05, unlike the real metal; AM05 puts this form 46 meV per atom lower than bcc Fe) and α-rhombohedral B (space group R-3m).", "Magnetism: ferromagnetic, with a net moment of 1.09 μB per formula unit (μ₀M = 0.831 T). The moments within atomic spheres, whose radii are about 0.4 of each atom's shortest bond and so grow with it, are Fe 1.11, B −0.04 μB.", "This is the lowest state found from 19 collinear starts. On the structure relaxed from parallel spins, rougher runs with fewer k-points give the states these energies in meV per Fe, by the share of Fe–Fe pairs that are opposed: parallel, 0; 1/3 at 2.58 Å and half at 2.83 Å, +43; 5/12 at 2.58 Å and 1/4 at 2.83 Å, +51; all at 2.58 Å and none at 2.83 Å (0.9 μB on Fe), +66. With each relaxed and with the full k-points, the best other state lies 33 meV per Fe higher. The list leaves out further states, from +69 up.", "Band gap (AM05): none, so it is a metal. The density of states at the Fermi level, averaged over about 0.1 eV, is 0.84 per eV per atom. Its spin polarisation is 80%, in favour of the minority spin."]}, "run_times": {"this_calculation": ["VASP, AM05 single point, 15 runs (8 atoms): from 24 s (360 k-points, light settings) to 85 s (700 k-points, spin-polarised) on 16 vCPUs, summing to 11 min.", "VASP, AM05 single point, 12 runs (spin-polarised): from 84 s (16 atoms, 192 k-points, light settings) to 13 min (32 atoms, 192 k-points) on 32 vCPUs, summing to 52 min.", "The learned potential PET-OMat, finite-difference Hessian to precondition DFT's relaxation, 4 runs: from 9 s (8 atoms) to 15 s (32 atoms) on 4 vCPUs (AMD EPYC), summing to 49 s.", "VASP, AM05 relaxation (8 atoms, 320 k-points, spin-polarised, 4 steps): 2.3 min on 16 vCPUs (Intel Xeon).", "VASP, AM05 relaxation, 3 runs (spin-polarised): from 5.4 min (16 atoms, 150 k-points, 4 steps) to 26 min (32 atoms, 84 k-points, 4 steps) on 32 vCPUs, summing to 43 min.", "VASP, AM05 single point with band energies (8 atoms, 700 k-points, bands at 310 k-points, spin-polarised): 2.4 min on 16 vCPUs (AMD EPYC).", "Together these used 55 vCPU-hours."]}}